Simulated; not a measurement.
{"formula": "CsRbAlF6", "space_group": "P3m1", "property": "relaxed structure and formation energy", "method": {"name": "r²SCAN", "program": "dft", "known_error": "On oxides and halides in our tests, it missed measured formation enthalpies by 0.07 eV per atom and volumes by 1% on average. Its competing phases and elements may have used any of our builds. Put on one zero, their energies agreed within 0.13 meV per atom in nine of ten, but about one magnetic run in fifty ended in another state."}, "notes": ["A learned potential took the relaxation's first steps, and DFT finished it. No distortion of lower symmetry was looked for, except any that an order of spins or orbitals brings, so the crystal may be unstable against one.", "The hull is built from a list of measured and predicted phases of these elements, in the same method. Most of those were relaxed by a learned potential and then loosely by DFT, which in a few left the potential's cell as it was.", "The states at the Fermi level are averaged over about 0.1 eV.", "A label such as F1 counts that element's sites, in the structure's order.", "The formation energy is relative to bcc Cs, bcc Rb, fcc Al and F₂ molecules.", "Our list of phases has no other structure of this formula, so none was compared.", "r²SCAN can give a metal moments that are too large, or that the real one lacks, and can choose the wrong order."], "caution": "Some of these results are doubtful; see the notes after them.", "values": {"formation_energy_eV_per_atom": -3.072, "energy_above_hull_meV_per_atom": 62, "cohesive_energy_eV_per_atom": 4.22, "band_gap_eV": 0.0, "states_at_fermi_level_per_eV_per_atom": 1.15, "unenhanced_sommerfeld_coefficient_mJ_per_K2_per_mol_of_atoms": 2.71, "density_g_per_cm3": 3.94, "volume_Å3_per_atom": 16.85, "magnetic_order": "ferromagnetic", "kind_of_order_is_decided_in_this_method": false, "net_moment_μB_per_formula_unit": 1.0, "dimensions_of_bonding": 3, "is_polar": true, "nearest_neighbours_Å": {"Al–F": 1.8, "Rb–F": 3.03, "Cs–F": 3.04}, "neighbours": {"Cs": "12 F (6 at 3.04, 3 at 3.06 and 3 at 3.22 Å) [distorted CsF₁₂ anticuboctahedron]", "Rb": "12 F (6 at 3.03, 3 at 3.12 and 3 at 3.14 Å) [distorted RbF₁₂ anticuboctahedron]", "Al": "6 F at 1.80 Å [AlF₆ octahedron]", "F1": "1 Al at 1.80 Å, 2 Cs at 3.04 Å and 2 Rb at 3.12 and 3.14 Å", "F2": "1 Al at 1.80 Å, 2 Rb at 3.03 Å and 2 Cs at 3.06 and 3.22 Å"}, "shortest_distances_of_other_pairs_Å": {"Rb–Al": 3.74, "Cs–Al": 3.78, "Cs–Rb": 3.96}, "lowest_mixture_of_other_formulas": [{"formula": "Cs2RbAlF6", "space_group": "Fm-3m", "share_of_atoms": 0.556, "formation_energy_eV_per_atom": -3.439, "structure_is_from": "the Materials Project"}, {"formula": "RbAlF4", "space_group": "Pmmn", "share_of_atoms": 0.333, "formation_energy_eV_per_atom": -3.654, "structure_is_from": "the Materials Project"}, {"formula": "F2", "space_group": "C2/c", "share_of_atoms": 0.111, "formation_energy_eV_per_atom": -0.048, "structure_is_from": "the Materials Project"}], "energy_above_that_mixture_meV_per_atom": 62}, "structure": {"cell": {"a": 5.983, "c": 4.89}, "sites": [["Cs", "1a", 0, 0, 0], ["Rb", "1b", "1/3", "2/3", 0.3974], ["Al", "1c", "2/3", "1/3", 0.6883], ["F", "3d", 0.5225, 0.4775, 0.8948], ["F", "3d", 0.8097, 0.1903, 0.4794]], "relaxed_in": "r²SCAN", "before_relaxation": {"source": "a calculated one from the Alexandria database", "space_group": "P3m1", "cell": {"a": 6.09, "c": 5.055}, "sites": [["Cs", "1a", 0, 0, 0], ["Rb", "1b", "1/3", "2/3", 0.408], ["Al", "1c", "2/3", "1/3", 0.6821], ["F", "3d", 0.5233, 0.4767, 0.8844], ["F", "3d", 0.8093, 0.1907, 0.4778]]}}, "notes_on_the_results": {"notes": ["The magnetic order is undecided, since the lowest states are too close to rank with confidence.", "The crystal's carriers and moments are those of holes in its anions' p bands. A functional without exact exchange spreads such holes too far, and so can a hybrid on the same symmetric structure. A real crystal would probably trap them, on single anions or in bonds between two, and not be a magnetic metal."]}, "run_times": {"relaxation_and_ground_state": ["The learned potential PET-MAD, first guess at the structure, which DFT may not use (9 atoms): 8 s on 4 vCPUs (AMD EPYC).", "r²SCAN single point, 12 runs: from 9 s (9 atoms, 150 k-points, light settings) to 66 s (9 atoms, 150 k-points, spin-polarised, light settings) on 4 vCPUs (Intel Xeon), summing to 5.7 min.", "r²SCAN single point, 4 runs (spin-polarised): from 17 s to 26 s (both of those: 9 atoms, 150 k-points, light settings) on 16 vCPUs (Intel Xeon), summing to 85 s.", "r²SCAN relaxation (9 atoms, 384 k-points, spin-polarised, 6 steps): 16 s on 16 vCPUs (Intel Xeon).", "r²SCAN single point with band energies, 2 runs (9 atoms, 750 k-points, spin-polarised): 23 s (bands at 14 k-points) and 35 s (bands at 162 k-points) on 16 vCPUs (Intel Xeon).", "Together these used 66 vCPU-minutes."]}}